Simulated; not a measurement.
{"formula": "PbAu2F8", "space_group": "I422", "property": "relaxed structure and formation energy", "method": {"name": "r²SCAN", "program": "our DFT code", "known_error": "On oxides and halides in our tests, it missed measured formation enthalpies by 0.07 eV per atom and volumes by 1% on average. Its competing phases and elements may have used any of our builds. Put on one zero, their energies agreed within 0.13 meV per atom in nine of ten, but about one magnetic run in fifty ended in another state."}, "notes": ["A learned potential took the relaxation's first steps, and DFT finished it. No distortion of lower symmetry was looked for, except any that an order of spins or orbitals brings, so the crystal may be unstable against one.", "The values with spin–orbit coupling rest on a further run, with no atom moved. All the others leave it out. In our tests on six compounds, our DFT code and VASP differed by 0.01 eV per atom on average in the coupling's effect on the formation energy.", "The hull is built from a list of measured and predicted phases of these elements, in the same method. Most of those were relaxed by a learned potential and then loosely by DFT, which in a few left the potential's cell as it was.", "In our tests the cohesive energies of 22 transition metals missed by 0.4 eV per atom on average, and a compound carries its elements' errors in proportion.", "Without spin–orbit coupling, which lowers free atoms of Tl, Pb, Bi and Po, the cohesive energy is too high.", "The formation energy is relative to fcc Pb, fcc Au and F₂ molecules.", "Our list of phases has no other structure of this formula, so none was compared.", "In our tests on compounds of Rh, Ir, Pd, Pt or Au with oxygen or a halogen, the gap in r²SCAN was typically 30 to 50% narrower than HSE06's, which may itself be too wide."], "structure": {"cell": {"a": 5.759, "c": 11.15}, "sites": [["Pb", "2a", 0, 0, 0], ["Au", "4d", 0, 0.5, 0.25], ["F", "16k", 0.1649, 0.326, 0.8719]], "relaxed_in": "r²SCAN", "before_relaxation": {"source": "a calculated one from the Alexandria database", "space_group": "I422", "cell": {"a": 5.915, "c": 11.164}, "sites": [["Pb", "2a", 0, 0, 0], ["Au", "4d", 0, 0.5, 0.25], ["F", "16k", 0.1619, 0.3253, 0.8739]]}}, "values": {"formation_energy_eV_per_atom": -1.62, "energy_above_hull_meV_per_atom": 0, "cohesive_energy_eV_per_atom": 3.14, "band_gap_eV": 2.36, "gap_is_direct": false, "least_direct_gap_eV": 2.61, "density_g_per_cm3": 6.76, "volume_Å3_per_atom": 16.81, "magnetic_order": "none", "formation_energy_with_spin_orbit_eV_per_atom": -1.605, "band_gap_with_spin_orbit_eV": 2.26, "least_direct_gap_with_spin_orbit_eV": 2.42, "dimensions_of_bonding": 3, "is_polar": false, "nearest_neighbours_Å": {"Au–F": 1.94, "Pb–F": 2.54}, "neighbours": {"Pb": "8 F at 2.54 Å [PbF₈ square antiprism]", "Au": "4 F at 1.94 Å [AuF₄ square]", "F": "1 Au at 1.94 Å and 1 Pb at 2.54 Å (Au–F–Pb 126°)"}, "lowest_mixture_of_other_formulas": [{"formula": "AuF3", "space_group": "P6_122", "share_of_atoms": 0.545, "formation_energy_eV_per_atom": -1.152, "structure_is_from": "the Materials Project"}, {"formula": "Pb2AuF7", "space_group": "P2_1/c", "share_of_atoms": 0.455, "formation_energy_eV_per_atom": -2.04, "structure_is_by_analogy": true}], "energy_above_that_mixture_meV_per_atom": -64}, "notes_on_the_results": {"notes": ["Through its 8 F, Pb shares corners with 8 Au. Through its 4 F, Au shares corners with 4 Pb.", "The relaxed crystal is itself among the listed phases, one from Alexandria.", "No moments survive from a start with parallel spins.", "The band gap is indirect, from the zone-boundary point k = (0, 0, 1) to Γ. The least direct gap lies at Γ. Here k is in the reciprocal axes of the conventional cell."]}, "run_times": {"relaxation_and_ground_state": ["The learned potential PET-MAD, first guess at the structure, which DFT may not use (11 atoms): 10 s on 4 vCPUs (Intel Xeon).", "Our DFT code, r²SCAN single point, 2 runs (11 atoms): 13 s (32 k-points) and 16 s (75 k-points, spin-polarised) on 4 vCPUs (Intel Xeon).", "Our DFT code, r²SCAN relaxation (11 atoms, 75 k-points, 7 steps): 21 s on 4 vCPUs (Intel Xeon).", "Our DFT code, r²SCAN relaxation (11 atoms, 200 k-points, 2 steps): 5 s on 16 vCPUs (AMD EPYC).", "Our DFT code, r²SCAN single point with band energies, 2 runs (11 atoms, 75 k-points): 17 s (bands at 6 k-points) and 18 s (bands at 38 k-points) on 4 vCPUs (Intel Xeon).", "Our DFT code, r²SCAN+SOC single point with band energies (11 atoms, 32 k-points, bands at 10 k-points): 44 s on 4 vCPUs (Intel Xeon).", "Together these used 11 vCPU-minutes."]}}